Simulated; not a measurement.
{"formula": "K2NbBr6", "space_group": "P2_1/c", "property": "Bader charges", "method": {"name": "r²SCAN+rVV10, with Bader's analysis of the density", "program": "our DFT code", "known_error": "In our tests on over 100 crystals, our DFT code's and VASP's mean charges of an element differed by 0.01 e in the median, and by about 0.3 e at most, in perchlorates, where our DFT code's match a calculation with all the electrons."}, "notes": ["A Bader charge is not an oxidation state: in a salt it's usually smaller, and in an alloy it also counts how the atoms share the space.", "Our own script averages the atoms' charges, and gives any maximum of the density on a bond between two like atoms of a non-metal or metalloid to those atoms.", "The remaining notes are on the crystal's structure and ground state.", "Without a U, the gap in r²SCAN+rVV10 of a compound with moments on an open d shell can be several times too narrow.", "r²SCAN+rVV10 can choose the wrong magnetic order, or give one to a crystal that really has none."], "structure": {"cell": {"a": 7.34, "b": 7.575, "c": 12.518, "beta": 125.99}, "sites": [["K", "4e", 0.2669, 0.0661, 0.7497], ["Nb", "2a", 0, 0, 0], ["Br", "4e", 0.1789, 0.0021, 0.2478], ["Br", "4e", 0.2307, 0.718, 0.0338], ["Br", "4e", 0.3214, 0.1966, 0.0369]], "relaxed_in": "r²SCAN+rVV10", "starting_structure": "a calculated one from the Alexandria database"}, "values": {"mean_charges_e": {"K": 0.86, "Nb": 1.97, "Br": -0.62}, "mean_basin_volumes_Å3": {"K": 21.7, "Nb": 13.3, "Br": 37.4}}, "ground_state": {"method": "r²SCAN+rVV10", "program": "our DFT code", "energy_above_hull_meV_per_atom": 0, "magnetic_order": "ferromagnetic"}, "run_times": {"this_property": ["Our DFT code, r²SCAN+rVV10 single point with Bader charges (18 atoms, 80 k-points, spin-polarised): 66 s on 16 vCPUs (AMD EPYC)."]}}